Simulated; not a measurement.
{"formula": "FeI2", "space_group": "P-3m1", "property": "relaxed structure and ground state", "method": {"name": "r²SCAN+D3", "program": "dft", "in_general": "The crystal is relaxed with density functional theory in a plane-wave PAW code, using r²SCAN+D3, with spin. That is r²SCAN, a meta-GGA functional, with the D3(BJ) correction for dispersion forces. DFT starts from a learned potential's guess (PET-MAD or PET-OMat) where that lies near the starting structure, and from the starting structure too where the guess goes far. A few collinear magnetic orders are tried wherever a moment survives, and the relaxation keeps the starting symmetry unless such an order lowers it. All this is at 0 K, for perfectly ordered crystals, without zero-point energy, spin–orbit coupling or a Hubbard U. D3 adds an attraction between pairs of atoms, whose strength goes by their elements and their numbers of neighbours. It is used with Becke–Johnson damping and without its three-body term. D4 has one, but its pair terms differ too, since they depend on charges and have other fitted numbers. In the binding between layers, chains or molecules, that difference outweighed the triples in about half of 38 crystals that we compared. For some elements the pairs' strength can change abruptly with the number of neighbours, which put steps of up to 75 meV per atom in the energies of their measured crystals as we scaled the cells. Such steps turned up with Cr, Mn, Fe, Co, Ni, Ge, Mo, Tc, Ru, Pd, In, Sn, W, Re, Tl and Pb, though seldom with some of them.", "caveats": ["Spin–orbit coupling, which is left out, may narrow this gap. In our tests on 207 iodides, pooled over methods from PBE and r²SCAN to hybrids and G₀W₀, it took 0.2 eV off the gap in the median, and up to 0.5."]}, "notes": ["The dispersion term of r²SCAN+D3 can change abruptly with an atom's number of neighbours. As we scaled measured crystals' cells, this put steps of up to 43 meV per atom in the energies of some with Fe. We didn't check this crystal or its elements' references for such a step. One could make its cell and energy wrong."], "caution": "Some of these results are doubtful; see the notes after them.", "values": {"volume_Å3_per_atom": 31.64, "density_g_per_cm3": 5.42, "formation_energy_eV_per_atom": -0.332, "band_gap_eV": 0.86, "least_direct_gap_eV": 0.86, "magnetic_order": "antiferromagnetic", "net_spin_moment_μB_per_formula_unit": 0.0, "largest_atomic_spin_moment_μB": 3.52}, "structure": {"cell": {"a": 4.032, "c": 6.741}, "sites": [["Fe", "1a", 0, 0, 0], ["I", "2d", "1/3", "2/3", 0.2377]], "relaxed_in": "r²SCAN+D3", "starting_structure": "a calculated one from the Materials Project", "before_relaxation": {"space_group": "P-3m1", "cell": {"a": 4.038, "c": 7.041}, "sites": [["Fe", "1a", 0, 0, 0], ["I", "2d", "1/3", "2/3", 0.2272]]}}, "measured": ["Measured at an unlisted temperature: a = 4.040 Å and c = 6.750 Å (Wyckoff, Crystal Structures, volume 1, 1963; COD 9009103). The relaxed volume is 0.5% smaller. Only the cell is compared, since that entry's coordinates are uncertain."], "notes_on_the_results": {"notes": ["Relaxed FeI₂: space group P-3m1, 3 atoms in the primitive cell, 31.64 Å³ per atom, 5.42 g/cm³", "Neighbours: Fe has 6 I at 2.83 Å [FeI₆ octahedron]. I has 3 Fe at 2.83 Å.", "The strongest bonds, judged by their lengths, form layers, and the shortest contact between those is I–I at 4.23 Å.", "Formation energy: −0.332 eV per atom, from ferromagnetic bcc Fe (space group Im-3m) and solid I₂ (space group Cmce).", "D3's coefficients for Fe aren't steady in this crystal. As its lengths go from 85% to 102%, their change moves D3's energy by 37 meV per atom, by the program s-dftd3. In our tests of HSE06+D3, crystals in which it moved by over 8 meV per atom typically came out 2% larger in volume than in r²SCAN+rVV10, and others 3% smaller. So this cell and its energy may be false.", "Magnetism: undecided, since the states that were compared may fill their orbitals differently. The results here are for the one that ends lowest, which is antiferromagnetic, with no net moment. Spins are opposed in 2/3 of the Fe–Fe pairs at 4.03 Å. The spins form alternating (011) layers, 3.1 Å apart. The moments within atomic spheres, whose radii are about 0.4 of each atom's shortest bond and so grow with it, are Fe ±3.52, I ±0.03 μB.", "This is the lowest state found from 16 collinear starts. On one structure close to the final one, rougher runs with fewer k-points give the states these energies in meV per Fe, by the share of Fe–Fe pairs that are opposed: none at 4.01 Å and all at 6.74 Å, −138; half at 4.01 Å and none at 6.74 Å, −33; parallel, 0; all at 4.01 Å and none at 6.74 Å, +53; this order (half at 4.01 Å and all at 6.74 Å), +54. With the full k-points, this state lies 132 meV per Fe below parallel spins. The order that is lowest in the list ends 127 meV per Fe above this one. Its orbitals stay ordered only under a strain of 1.5%, more than they cause, so that was kept, and its energy is a little above its minimum. In the list, the states at −33, 0, +53 and +54 are metals.", "The starting symmetry leaves electrons in a partly filled degenerate level, so strains that split it were tried too, and led to this state. Parallel spins weren't found with it split alike, so the difference between the two isn't a coupling of spins alone, and isn't counted as one.", "That distortion strains the crystal by up to 1.1%, which is averaged out in the structure above. Before that averaging, Fe has 6 I (2 at 2.80 and 4 at 2.84 Å).", "Band gap (r²SCAN+D3): 0.86 eV, direct. That is in the zone of the magnetic cell, which is twice as large as the crystal's primitive cell and folds its bands. Spin–orbit coupling, which is left out, may narrow this gap. In our tests on 207 iodides, pooled over methods from PBE and r²SCAN to hybrids and G₀W₀, it took 0.2 eV off the gap in the median, and up to 0.5."], "on_the_method": {"caveats": ["D3's coefficients for Fe aren't steady in this crystal. As its lengths go from 85% to 102%, their change moves D3's energy by 37 meV per atom, by the program s-dftd3. In our tests of HSE06+D3, crystals in which it moved by over 8 meV per atom typically came out 2% larger in volume than in r²SCAN+rVV10, and others 3% smaller. So this cell and its energy may be false.", "D3's coefficients change steeply with this crystal's size, which may have given it a false cell, energy, modulus or magnetic order."]}}, "run_times": {"this_calculation": ["r²SCAN+D3 single point, 18 runs: from 2 s (3 atoms, 243 k-points, light settings) to 64 s (6 atoms, 64 k-points, spin-polarised, light settings) on 4 vCPUs, summing to 5.9 min.", "r²SCAN+D3 single point, 4 runs (spin-polarised): from 10 s (12 atoms, 72 k-points, light settings) to 4.2 min (6 atoms, 225 k-points) on 16 vCPUs, summing to 5.7 min.", "r²SCAN+D3 relaxation, 2 runs (3 atoms, spin-polarised): 43 s (450 k-points, 4 steps) and 2.6 min (405 k-points, 12 steps) on 4 vCPUs.", "r²SCAN+D3 relaxation, 7 runs (spin-polarised): from 19 s (6 atoms, 225 k-points, 5 steps) to 1.8 min (6 atoms, 112 k-points, 15 steps) on 16 vCPUs (AMD EPYC), summing to 6.0 min.", "r²SCAN+D3 single point with band energies, 2 runs (6 atoms, 225 k-points, spin-polarised): 2.3 min (bands at 19 k-points) and 3.4 min (bands at 383 k-points) on 16 vCPUs (AMD EPYC).", "s-dftd3, D3 dispersion energies at several volumes (3 atoms): 1 s on 4 vCPUs (AMD EPYC).", "Together these used 5.3 vCPU-hours."]}}